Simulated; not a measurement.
{"step": "Al(CH3CH(CH2)CH3)(CH3O)* → Al(CH3O)* + CH3CH(CH2)CH3*", "abbreviations": {"CH3CH(CH2)CH3": "isobutyl, C4H9"}, "face": "Al₃Ta(110)", "about": "Part of a network of reactions for the thermal atomic layer deposition of Al3Ta on itself. The slab was cut from the crystal at rev-vdW-DF2's lattice (a = 3.846, c = 8.550 Å), and is 8.1 Å thick, with its lowest 57% of atoms held and Al outermost. In rev-vdW-DF2 it had the lowest surface energy of 23 endings of 9 low-index faces that aren't polar, each in its smallest cell, at chemical potentials midway between those of the film's equilibria with its two neighbouring solids. In rev-vdW-DF2's tests of this slab with Cl, CO and an adatom, a finer k-mesh than the energies' moved an energy of adsorption by up to 0.01 eV (0.7%), a wider cell (where the site was the same) by 0.01 eV (0.6%), and more held layers by 0.04 eV (2.3%), where the percentages are of those energies' mean size.", "method": "Plane-wave PAW DFT in our DFT code. rev-vdW-DF2 made the structures and vibrations, from starts that learned potentials proposed, and r²SCAN+rVV10, optB88-vdW and RPBE are single points on those structures. optB88-vdW is close kin to rev-vdW-DF2, so their agreement shows little, and RPBE has no dispersion, so it binds large fragments too weakly. A star marks what is adsorbed. Each fragment is alone in its cell on a clean face, where a film that grows is crowded and rough. Energies are electronic, with no zero-point energy unless they say so. The slab is Al66Ta18, with its lowest 48 atoms held, in a cell of 1.40 nm² by 27.5 Å, with a dipole correction. Its k-mesh is 2×2 shifted for structures and 3×3 for energies, which are extrapolated from a Gaussian smearing of 0.2 eV. Each energy had a search for lower electronic states. rev-vdW-DF2's also tested for a magnet, and the other methods have spin only where it found one. Wavenumbers are with the slab held still, so by the reduced mass the stretch of a bond to one of its atoms is too low, by up to about half where that atom is much the lighter. Reactants and products are each at their lowest found, and apart, from runs that aren't among those timed here. Atoms count as bonded within 1.22 times the sum of their covalent radii plus 0.1 Å, and hollows of different stacking aren't told apart.", "search": "The learned potential PET-MAD began 18 scans and 40 guesses with the bonds half made, and refined the lowest, which it also tried at 24 other places. Another learned potential climbed from 32 copies of the lowest tops. DFT tried 4 of the lowest paths, and a lower one may exist. Moves between sites and conformers are taken to be faster than the step. One calculator jumped between all these structures, which is the likely cause of any warning on its trajectory's energy.", "known_errors": ["Against 15 barriers of small molecules on Ru, Rh, Ir and NiAl, derived from measurements (three are those of functionals that match molecular beams, one of them RPBE), the mean absolute error was 0.41 eV (46% of the mean size) in rev-vdW-DF2, 0.50 (55%) in r²SCAN+rVV10, 0.35 (39%) in optB88-vdW and 0.16 (18%) in RPBE. On average rev-vdW-DF2 put the 7 from the gas 0.56 eV (77%) too low, the 5 splittings on the surface 0.29 eV (31%) too low and the 3 recombinations 0.28 eV (22%) too high. In rev-vdW-DF2, 29 differences between them of over 0.2 eV (0.87 on average) were 58% off, and 86% had the right sign. So rev-vdW-DF2 missed our pass mark (0.2 eV and 25%, with differences under 50% off and 85% right in sign). RPBE met it. Trends between faces are barely tested. No measured case had a halogen, a precursor or a large ligand, or was on Mo or a silicide.", "In all 26 whole reactions that were checked against tabulated enthalpies (of metal halides, carbonyls and RuO₄), all four methods put the way from the gaseous precursor to the film too far uphill, by a mean 1.6 to 1.9 eV a molecule (47% to 57% of the mean size). Their spread doesn't show this error, and how it's shared among the steps is unknown.", "A random 162 steps were searched again on PET-MAD alone, about three times as hard and from another seed. In rev-vdW-DF2 its top was over 0.1 eV lower (about 14% of a typical barrier) in 24, and that much higher in 11. Only 10 of the lower ones were converged saddles that lead to the products, and those were at most 0.5 eV lower.", "As a test of the program alone, VASP made r²SCAN+rVV10 single points on the same structures for 1099 steps of smaller fragments without spin. Its barriers differed from our DFT code's by a mean 0.004 eV (0.6% of their mean size), and by at most 0.03."], "outcome": "On the lowest proposed path DFT found no saddle, and its products relaxed straight back to the reactants. The path may rise further, so the barrier is a lower bound for it. The top is no stationary point: DFT relaxed it with its reacting coordinates held where PET-MAD's path was highest, and with springs on any other bond within the adsorbate that was about to part.", "top_above_the_reactants_eV": {"rev-vdW-DF2": 1.09, "r²SCAN+rVV10": 1.18, "optB88-vdW": 1.1, "RPBE": 1.02, "range": "0.16 eV, 15% of their mean size (0.09 eV without RPBE)"}, "reaction_energy_eV": {"rev-vdW-DF2": 0.87, "r²SCAN+rVV10": 1.06, "optB88-vdW": 0.87, "RPBE": 0.85, "range": "0.21 eV, 23% of their mean size (0.19 eV without RPBE)", "signs": "agree"}, "rates": {"about": "By transition-state theory, at kT/h over the highest in free energy of the top and the two sides, with no tunnelling, diffusion or count of equivalent paths. Where two fragments meet, a constant is per site, and is to be multiplied by both coverages. The adsorbate's atoms vibrate harmonically on a rigid slab, with imaginary modes and those under 50 cm⁻¹ raised to that, which understates the entropy of what is loosely bound.", "°C": [200, 300, 400], "forward": {"rev-vdW-DF2_zero_point_change_to_the_top_eV": -0.03, "rev-vdW-DF2_prefactor_over_the_top_at_300_°C_per_s": "1.8e+13", "log10_rate_constant_per_s": {"rev-vdW-DF2": [1.9, 3.9, 5.3], "r²SCAN+rVV10": [1.0, 3.1, 4.7], "optB88-vdW": [1.8, 3.8, 5.3], "RPBE": [2.6, 4.5, 5.8], "range": [1.6, 1.4, 1.1], "range_without_RPBE": [0.9, 0.8, 0.6]}}, "backward": {"rev-vdW-DF2_zero_point_change_to_the_top_eV": -0.02, "rev-vdW-DF2_prefactor_over_the_top_at_300_°C_per_s": "2.4e+13", "log10_rate_constant_per_s": {"rev-vdW-DF2": [11.2, 11.6, 11.9], "r²SCAN+rVV10": [12.4, 12.6, 12.7], "optB88-vdW": [11.1, 11.5, 11.8], "RPBE": [11.7, 12.1, 12.3], "range": [1.3, 1.1, 0.9], "range_without_RPBE": [1.3, 1.1, 0.9]}}}, "in_rev-vdW-DF2": {"apart": {"Al(CH3CH(CH2)CH3)(CH3O)*": "Al to 3 Al and 1 Ta; O to 1 Al", "Al(CH3O)*": "Al to 4 Al and 1 Ta; O to 1 Al", "CH3CH(CH2)CH3*": "C to 1 Al"}, "along_the_path": {"before": {"eV_against_the_top_on_the_structures_mesh": -0.16, "parting_Al1–C2_Å": 2.16, "bonded": "Al to 3 Al and 1 Ta; C to 1 Al"}, "top": {"eV_against_the_top_on_the_structures_mesh": 0.0, "parting_Al1–C2_Å": 2.93, "bonded": "Al to 4 Al and 1 Ta; C to 1 Al"}}, "at_the_top": {"bonds_to_the_slab_Å": {"Al1–Ta(s)": [2.57], "Al1–Al(s)": [2.9, 2.92, 2.92, 2.94], "C2–Al(s)": [2.06]}, "own_bonds_Å": {"C2–C5": 1.54, "C5–C7": 1.53, "C5–C11": 1.53, "Al1–O19": 1.7, "C15–O19": 1.41}, "bader_charge_e": -0.58, "bader_charges_e": {"Al1": 1.01, "C2": -0.68, "C5": 0.08, "C7": 0.01, "C11": 0.03, "C15": 0.54, "O19": -1.38}, "work_function_eV": {"clean": 4.01, "with_it": 3.92}, "d_band_centre_of_the_bonded_atoms_when_clean_eV": 0.47, "largest_move_of_a_slab_atom_Å": 0.36, "wavenumbers_cm-1": "55i 20 27 37 49 72 78 94 115 136 151 197 216 231 233 280 367 401 532 599 695 803 893 929 939 982 1039 1121 1138 1140 1151 1160 1176 1279 1303 1337 1356 1386 1423 1431 1436 1441 1442 1449 1452 2817 2869 2892 2901 2908 2928 2950 2966 2975 2984 2990 3014", "structure_Å": "Al1 0.00 0.00 1.33; C2 -1.54 -2.27 2.38; H3 -2.41 -2.92 2.56; H4 -1.86 -1.27 2.75; C5 -0.37 -2.79 3.23; H6 0.57 -2.28 2.92; C7 -0.16 -4.29 3.03; H8 -1.06 -4.84 3.33; H9 0.05 -4.53 1.98; H10 0.69 -4.66 3.64; C11 -0.57 -2.46 4.71; H12 -1.49 -2.95 5.09; H13 -0.67 -1.38 4.86; H14 0.27 -2.81 5.32; C15 0.47 1.47 3.79; H16 1.40 1.99 3.53; H17 0.54 1.14 4.84; H18 -0.37 2.18 3.70; O19 0.27 0.33 2.97; Ta(s) -0.03 -0.05 -1.24; Al(s) -1.44 2.17 0.00; Al(s) 1.36 -2.22 -0.04; Al(s) 1.35 2.18 -0.03; Al(s) -1.46 -2.32 0.32"}}, "run_times": ["a search for a fragment's poses with the learned potential PET-MAD (103 atoms): 1,104 s on 16 vCPUs (AMD EPYC).", "a search for a step's saddles with the learned potential PET-MAD (103 atoms): 2,342 s on 16 vCPUs (Intel Xeon).", "rev-vdW-DF2 search for a saddle and its ends in our DFT code, with the learned potential PET-MAD choosing the steps, 2 runs (103 atoms): 216 to 3,009 s each on 16 vCPUs (AMD EPYC).", "rev-vdW-DF2 relaxation of a slab in our DFT code (84 atoms): 35 s on 16 vCPUs (AMD EPYC).", "rev-vdW-DF2 single point on a slab in our DFT code, with a search for lower electronic states, 3 runs (84 to 103 atoms): 17 to 393 s each on 16 vCPUs (AMD EPYC, Intel Xeon).", "r²SCAN+rVV10 single point on a slab in our DFT code, with a search for lower electronic states, 2 runs (84 to 103 atoms): 101 to 158 s each on 16 vCPUs (AMD EPYC).", "optB88-vdW single point on a slab in our DFT code, with a search for lower electronic states, 2 runs (84 to 103 atoms): 38 to 85 s each on 16 vCPUs (AMD EPYC, Intel Xeon).", "RPBE single point on a slab in our DFT code, with a search for lower electronic states, 2 runs (84 to 103 atoms): 42 to 43 s each on 16 vCPUs (AMD EPYC).", "searches for saddles and their ends with a learned potential, and not DFT (103 atoms): 38 s on one shared H100.", "rev-vdW-DF2 force constants of an adsorbate by finite differences in our DFT code, 4 runs (103 atoms): 490 to 1,057 s each on 16 vCPUs (AMD EPYC, Intel Xeon)."]}